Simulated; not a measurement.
{"formula": "Ba6ZnAl", "space_group": "I4/mmm", "property": "magnetic moments under pressure", "method": {"name": "r²SCAN, from cells of slightly less and more volume with the shape and atoms relaxed, at 0 K", "program": "dft", "known_error": "In our tests of r²SCAN on three strongly magnetic metals, the net moment's fall with pressure was within 12% of the measured one in two of them, but three times too small in YFe₂, and in 29 crystals whose d ln m/d ln V was 1 or more, another meta-GGA found no magnetic order in half, and typically differed by a factor of two in the rest."}, "notes": ["The remaining notes are on the crystal's structure and ground state.", "r²SCAN can give a metal moments that are too large, or that the real one lacks, and can choose the wrong order."], "caution": "Some of these results are doubtful; see the notes after them.", "values": {"log_moment_slope_with_log_volume": 1.83, "hydrostatic_bulk_modulus_GPa": 12.0}, "structure": {"cell": {"a": 5.98, "c": 22.448}, "sites": [["Ba", "4e", 0, 0, 0.2545], ["Ba", "8g", 0, 0.5, 0.0849], ["Zn", "2a", 0, 0, 0], ["Al", "2b", 0, 0, 0.5]], "relaxed_in": "r²SCAN", "starting_structure": "a calculated one from the Alexandria database"}, "ground_state": {"method": "r²SCAN", "program": "dft", "energy_above_hull_meV_per_atom": 34, "magnetic_order": "ferromagnetic", "kind_of_order_is_decided_in_this_method": false}, "notes_on_the_results": {"notes": ["With 2% less and more volume (steps of 0.02 in ln V), and the shape and atoms relaxed, in the same magnetic order, the pressure changes by +0.25 and −0.23 GPa, which is a bulk modulus of 12.0 GPa. Each 1% of volume changes a by 0.28% and c by 0.43%.", "The integral of the spin density's size, which is 0.32 μB per atom, changes by −3.32% when squeezed and by +4.02% when stretched, so d ln m/d ln V is 1.83. The net moment changes by +0.036 and −0.049 μB per formula unit.", "Its elastic constants didn't settle whether the structure is mechanically stable, and these results are for it with its symmetry kept.", "The remaining notes are on the crystal's structure and ground state.", "The magnetic order is undecided, since a rougher run with opposed spins, which are slight within the atomic spheres, ended near or below parallel spins and wasn't followed up."]}, "run_times": {"this_property": ["r²SCAN relaxation in a fixed cell, 7 runs (8 atoms, 243 k-points, spin-polarised): from 23 s (1 step) to 52 s (3 steps) on 16 vCPUs, summing to 4.0 min."]}}